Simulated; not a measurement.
{"formula": "Rh2Zn3Sn2", "space_group": "P6_3/mmc", "property": "orbital make-up of the electronic states", "method": {"name": "r²SCAN, with Löwdin's projections of the states", "program": "our DFT code", "known_error": "In our tests on 61 crystals, our DFT code and VASP agreed within 0.05 eV on a centre and 1 point on a share nine times in ten, but another choice of orbitals often changes a share by 10 to 60% of itself, and typically moves a centre by 0.1 eV, or by 0.3 for an early metal's d and 0.7 for a metal's p."}, "notes": ["Our DFT code projects the states on free atoms' orbitals, made orthogonal by Löwdin's method, and our own script averages over energy, so counts and shares are approximate.", "A shell's centre is the mean energy of the middle 80% of its filled states, over all its element's atoms, and its marks are the means around their 10% and 90% points. Its count includes its share of the bonds, so a formally empty shell has one too.", "In our tests against measurement (in arXiv:1505.05245 and arXiv:2007.11150), r²SCAN put the d states of Zn and Cd 1.6 to 3.2 eV too high.", "Energies are from the Fermi level, and states are counted down to −12 eV, or −17 for Zn 3d, Sn 5s and Sn 5p. A shell may have gaps between its marks, so its centre is a mean and needn't be a level. Weight in a distant band can pull a mark far out, and the centre too.", "Densities of states are of both spins, and are converged to about 5%, except beside narrow peaks and in dips. Those at the Fermi level are averaged over about 0.1 eV, so beside a steep edge they take in its tail.", "The rest of the states lies in shells that aren't named, such as most elements' outer s, or in no orbital, as between the atoms. Most metals' empty p shells aren't projected on, so their neighbours' counts and shares take in part of that weight.", "These states are calculated without spin–orbit coupling, which would split Sn 5p."], "values": {"filled_shells": {"Rh 4d": {"electrons_per_atom": 8.7, "centre_eV": -2.51, "lower_mark_eV": -4.8, "upper_mark_eV": -1.1}, "Zn 3d": {"electrons_per_atom": 10.0, "centre_eV": -7.44, "lower_mark_eV": -8.0, "upper_mark_eV": -6.9}, "Sn 5s": {"electrons_per_atom": 1.5, "centre_eV": -7.63, "lower_mark_eV": -9.7, "upper_mark_eV": -3.1}, "Sn 5p": {"electrons_per_atom": 2.8, "centre_eV": -3.25, "lower_mark_eV": -7.0, "upper_mark_eV": -0.5}}, "states_at_the_fermi_level_per_eV_per_atom": 0.42, "mean_states_per_eV_per_atom_in_ranges_from_the_fermi_level": {"−1.5 to 0 eV": 0.49, "−0.3 to 0 eV": 0.45, "0 to 0.3 eV": 0.39, "0 to 1.5 eV": 0.28}, "shares_at_the_fermi_level_percent": {"Sn 5p": 36, "Rh 4d": 34, "Sn 5s": 5, "Zn 3d": 1, "the rest": 25}, "states_at_the_fermi_level_per_eV_per_atom_of_its_element": {"Rh 4d": 0.49, "Zn 3d": 0.011, "Sn 5s": 0.074, "Sn 5p": 0.52}}, "structure": {"cell": {"a": 4.258, "c": 15.528}, "sites": [["Rh", "2a", 0, 0, 0], ["Rh", "2c", "1/3", "2/3", 0.25], ["Zn", "2d", "1/3", "2/3", 0.75], ["Zn", "4e", 0, 0, 0.1681], ["Sn", "4f", "1/3", "2/3", 0.0736]], "relaxed_in": "r²SCAN", "starting_structure": "a calculated one, made by putting other elements into a structure from the Materials Project or the Crystallography Open Database and relaxing it with the learned potential PET-OMat"}, "ground_state": {"method": "r²SCAN", "program": "our DFT code", "energy_above_hull_meV_per_atom": 35, "magnetic_order": "none"}, "notes_on_the_results": {"notes": ["Within 1.5 eV of the Fermi level the density of states, per eV and atom and averaged over about 0.1 eV, is highest (0.71) at the lower end of that range. Within 1.5 eV of the Fermi level it is lowest (0.17) at the upper end of that range."]}, "run_times": {"this_property": ["Our DFT code, r²SCAN single point with density of states (14 atoms, 300 k-points, 1,620-point k-mesh for the density of states): 20 s on 16 vCPUs (AMD EPYC)."]}}